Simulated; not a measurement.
{"formula": "InGeSe", "space_group": "R-3m", "property": "surface energy and band edges", "of": {"face": "(0 0 0 1)", "termination": "Se, with In at 1.26 Å beneath it as cut"}, "method": {"name": "r²SCAN+rVV10 on a slab, with HSE06 for the band edges that are marked so", "program": "dft", "known_error": "In our tests on ten faces, ionisation energies were on average 0.4 eV off in HSE06 and 0.8 in r²SCAN, and up to 1.1 and 1.7 too low (MgO), and seven faces' affinities 0.3 and 0.4 eV off on average, and up to 0.9 and 1.2; the surface energy is untested."}, "notes": ["Those differ slightly, which adds to the error of any difference between the runs, and can by itself fail a check.", "Layers, chains or molecules can stay where the learned potential left them, with forces under the limit, so the outer atoms' moves are unsure.", "The cut breaks no bond between nearest neighbours.", "The slab is bare and stoichiometric. A learned potential (PET-OMat) chose its cut and starting positions, from which r²SCAN+rVV10 relaxed it, with its middle held. A reconstruction may have been missed."], "caution": "The crystal's structure or ground state is in some doubt; see the notes after the results.", "structure": {"cell": {"a": 4.016, "c": 35.146}, "sites": [["In", "6c", 0, 0, 0.2529], ["Ge", "6c", 0, 0, 0.1784], ["Se", "6c", 0, 0, 0.3779]], "relaxed_in": "r²SCAN+rVV10", "starting_structure": "a calculated one from the Alexandria database", "slab": {"atoms": 12, "thickness_A": 23.4, "surface_cell": {"a": 4.02, "b": 4.02, "gamma": 120.0}}}, "values": {"surface_energy_J_per_m2": 0.13, "cleavage_energy_meV_per_A2": 16.5, "ionisation_energy_eV": 5.23, "electron_affinity_eV": 4.83, "ionisation_energy_hse06_eV": 5.4, "electron_affinity_hse06_eV": 4.65, "gap_at_face_eV": 0.4, "tensile_surface_stress_averaged_over_directions_N_per_m": 0.1, "outer_atoms_move_out_from_slab_middle_A": {"Se": 0.0}}, "ground_state": {"method": "r²SCAN+rVV10", "program": "dft", "energy_above_hull_meV_per_atom": 6, "magnetic_order": "none"}, "notes_on_the_results": {"notes": ["The remaining notes are on the crystal's structure and ground state.", "In r²SCAN+rVV10, a gap as narrow as this crystal's is often half the real one, or less."]}, "run_times": {"this_property": ["The learned potential PET-OMat, first guess at the structure, which DFT may not use (6 atoms): 12 s on 4 vCPUs (AMD EPYC).", "The learned potential PET-OMat, screening and relaxations of candidate slabs (at most 128 atoms, 13 faces): 2.6 min on 16 vCPUs (Intel Xeon).", "r²SCAN+rVV10 relaxation in a fixed cell (6 atoms, 36 k-points, cell with vacuum, 2 steps): 10 s on 4 vCPUs (AMD EPYC 9R45).", "r²SCAN+rVV10 relaxation in a fixed cell (12 atoms, 36 k-points, cell with vacuum, 2 steps): 10 s on 16 vCPUs (AMD EPYC).", "r²SCAN+rVV10 single point, 4 runs: from 5 s (6 atoms, 49 k-points, cell with vacuum) to 12 s (12 atoms, 49 k-points, cell with vacuum) on 4 vCPUs, summing to 32 s.", "r²SCAN+rVV10 single point with band energies, 2 runs: 7 s (6 atoms, 98 k-points, bands at 1 k-point) and 15 s (12 atoms, 49 k-points, bands at 16 k-points, cell with vacuum) on 4 vCPUs (AMD EPYC).", "HSE06 single point (6 atoms, 98 k-points): 13 s on 16 vCPUs (Intel Xeon).", "HSE06 single point (6 atoms, 16 k-points, cell with vacuum): 14 s on 16 vCPUs (AMD EPYC).", "Together these used 57 vCPU-minutes."]}}